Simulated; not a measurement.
{"formula": "Y3CuGa3Si2", "space_group": "P-62m", "property": "optical response and colour of a metal", "method": {"name": "r²SCAN", "program": "dft", "known_error": "In our tests on 21 metals, its reflectance near 633 nm missed the measured one by 4 percentage points in the median, but by 19 to 28 in copper, TiN and AuAl₂, and in an earlier test by 38 in VN."}, "notes": ["The spectrum is that of independent particles, without local fields or spin–orbit coupling. The free electrons' damping isn't calculated, but taken as 0.1 eV. The transitions between bands are smeared by 0.1 eV, and their lifetimes, which would smooth peaks and dips, are left out.", "A reflectance is a flat surface's at normal incidence, and the colour is that of its mirror reflection in daylight. They and ε are means over polarisations. The film is free-standing and has that mean ε, and the sunlight is AM1.5G. The sphere is far smaller than the wavelength, and a value for a range is a mean over photon energy. The dip is the lowest clear local minimum from 390 to 750 nm, and its place is only rough.", "The lowest plasmon is taken as the first energy at which ε₁ rises through zero with an ε₂ under 2, or under 5 if that zero is sharp. The strongest peak of energy loss can lie far higher. Over 8 eV ε₁ often grazes zero, so the plasmon can be many eV wide, and another zero could have counted. Its energy hasn't been tested against measurement."], "structure": {"cell": {"a": 6.916, "c": 4.142}, "sites": [["Y", "3f", 0.4028, 0, 0], ["Cu", "1a", 0, 0, 0], ["Ga", "3g", 0.7603, 0, 0.5], ["Si", "2d", "1/3", "2/3", 0.5]], "relaxed_in": "r²SCAN", "starting_structure": "a calculated one from the Alexandria database"}, "values": {"unscreened_plasma_energy_of_free_electrons_eV": 3.67, "least_unscreened_plasma_energy_over_polarisations_eV": 3.29, "polarisation_of_plasmon_and_onset": "across c", "lowest_plasmon_eV": 14.7, "interband_onset_eV": null, "reflectance_percent": {"450 nm": 57, "550 nm": 51, "633 nm": 55, "650 nm": 56}, "permittivity_at_633_nm": {"ε1": 1.8, "ε2": 23}, "dip_in_reflectance": {"wavelength_nm": 500, "reflectance_percent": 51}, "interband_ε2": {"0.5 eV": 33, "0.75 eV": 23, "1 eV": 38, "1.25 eV": 37, "1.5 eV": 31, "2 eV": 22, "3 eV": 20, "5 eV": 7.9}, "colour_CIELAB": {"L*": 77, "a*": 5, "b*": -4, "C*": 6}, "sunlight_absorbed_by_an_opaque_piece_percent": 43, "daylight_through_a_10_nm_film_percent": 21, "width_of_hyperbolic_range_eV": 0.0, "absorption_of_a_small_sphere_in_water_um2_per_um3": {"400 to 700 nm": 12, "700 to 1350 nm": 4.1}, "mean_interband_ε2_from_800_to_2500_nm": 32}, "ground_state": {"method": "r²SCAN", "program": "dft", "energy_above_hull_meV_per_atom": 120, "magnetic_order": "none"}, "notes_on_the_results": {"notes": ["The free electrons' plasma energy is 3.67 eV (3.9 across c and 3.3 along c). The plasmon is given for light polarised across c, where the crystal conducts best. That polarisation's ε₁ first rises through zero at 0.69 eV, but with an ε₂ of 30 that is too damped to count as a plasmon. The lowest zero that is sharp, or has little loss, is the plasmon at 14.70 eV.", "Up to 8 eV, the mean ε₂ of the transitions between bands has local peaks of 40 at 1.1 eV and 26 at 2.7 eV. For light polarised across c, the ε₂ of the transitions between bands is already over 1 at 0.3 eV, the lowest energy that is looked at, so no onset is given. A clear window, in which it stays under 1 just above the plasmon, is looked for only where the plasmon lies under 5 eV.", "At 633 nm, by axis, ε is 4.0 + 25i across c and −2.8 + 19i along c.", "The absorption of a small sphere of it in water has no strong, clear peak between 0.5 and 5 eV, but rises to 63 μm² per μm³ by 5 eV. The sphere's plasmon needs ε₁ near −3.5 and a small ε₂.", "From 3.10 eV to 4.04 eV, ε₁ is negative for one polarisation and positive for another, and that is the widest of several such stretches. But to count as hyperbolic it has to be larger in size than ε₂ in both, and no such range is 0.05 eV wide. Within that stretch it comes nearest at 3.64 eV, where ε is −7.8 + 15i across c and 8.1 + 15i along c."]}, "run_times": {"this_property": ["r²SCAN single point with independent-particle optics (9 atoms, 539 k-points, 117 bands, k·p interpolation between the k-points): 83 s on 4 vCPUs (AMD EPYC)."]}}